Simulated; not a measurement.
{"formula": "LaScO3", "space_group": "R-3c", "property": "quasiparticle band gap", "method": {"name": "G₀W₀ from r²SCAN with the DFT code's correction for the incomplete basis and the self-energy's off-diagonal terms, without phonons or spin–orbit coupling, but for the values that name the coupling", "program": "The DFT code, with the basis correction and the off-diagonal terms from", "known_error": "In our tests on 3 compounds of La or Th, G₀W₀ from r²SCAN with the basis correction and the off-diagonal terms missed 3 measured band gaps by 0.4 eV on average (by 7% in the median) and by 0.6 at worst, and was always too wide. Spin–orbit coupling was included in those tests."}, "notes": ["For the gap with spin–orbit coupling, each band edge is moved as the coupling moves it in r²SCAN.", "Excitons absorb light below this gap: by some tens of meV in a covalent semiconductor, by up to several tenths of an eV in an oxide, and by 1 to 4 eV where molecular ions or separate groups, such as NO₂⁻ or VO₄³⁻, hold them."], "values": {"band_gap_eV": 6.31, "gap_type": "direct", "valence_top_at": "Γ", "conduction_bottom_at": "Γ", "least_direct_gap_eV": 6.31, "numerical_error_eV": 0.26, "quasiparticle_weight_at_valence_top": 0.77, "quasiparticle_weight_at_conduction_bottom": 0.8, "gap_between_the_same_states_in_r²SCAN_eV": 4.62, "gap_between_the_same_states_with_bare_exchange_eV": 16.4, "band_gap_with_spin_orbit_eV": 6.31, "least_direct_gap_with_spin_orbit_eV": 6.31}, "measured": ["Measured on LaScO3 (Pnma): band gap 6.0 eV (onset of optical conductivity)."], "structure": {"cell": {"a": 5.765, "c": 13.853}, "sites": [["La", "6a", 0, 0, 0.25], ["Sc", "6b", 0, 0, 0], ["O", "18e", 0.41, 0, 0.25]], "relaxed_in": "r²SCAN", "starting_structure": "a calculated one from the Open Quantum Materials Database"}, "ground_state": {"method": "r²SCAN", "program": "dft", "energy_above_hull_meV_per_atom": 22, "band_gap_eV": 4.62, "magnetic_order": "none"}, "notes_on_the_results": {"notes": ["On 50 k-points, with the screening and the empty bands cut off at 100 eV, G₀W₀'s gap is an unconverged 6.31 eV between the two states that form the edges with the basis correction, but before the bands mix. Extrapolating the mesh, from 16 and 50 points, changes that by 0.00 eV. The DFT code's own correction for the incomplete basis, taken from two further runs on that finer mesh, one without it and one with it and with the program's own choice of bands and screening cutoff, changes it by +0.19 eV. The self-energy's off-diagonal terms, which let the bands mix, are from one more run on that mesh, with more bands, and change the gap by −0.19 eV. The numerical error is about ±0.26 eV, mostly from the basis. The basis's share of that error isn't measured for this crystal, but is taken as 40% of the correction, and at least 0.25 eV. That of the mixing is taken as 1% of the gap.", "r²SCAN can mix the empty f levels of La with the d levels, which the off-diagonal terms can undo.", "The weights Z, the gaps between the same states and any remark on the bands' order are for the states before they mix.", "The compact f levels of La converge very slowly with the basis in GW, so where they form a band edge, the gap rests on the DFT code's correction for that basis, and may be off by a few tenths of an eV.", "Spin–orbit coupling changes r²SCAN's gap by under 0.02 eV.", "The quasiparticle equation is linearised, but for the off-diagonal terms' effect, which is the difference between its roots with and without them. The weights Z are from the runs without the basis correction.", "The DFT code gives the quasiparticle levels and their correction for the basis, and our own scripts extrapolate them in k-points and interpolate them onto a denser mesh of k-points.", "The remaining notes are on the crystal's structure and ground state.", "The crystal lies 22 meV per atom above another structure of this formula, a measured one (COD 1532823) in space group Pnma."]}, "run_times": {"this_property": ["G₀W₀@r²SCAN quasiparticle energies with their ground state, 2 runs (10 atoms, 342 bands, 100 eV screening cutoff): 12 s (16 k-points) and 46 s (50 k-points) on 4 vCPUs (Intel Xeon).", "r²SCAN single point with band energies (10 atoms, 4×4×4 k-mesh, bands at 8 k-points): 9 s on 4 vCPUs (Intel Xeon).", "G₀W₀@r²SCAN quasiparticle energies without the basis correction, with their ground state (10 atoms, 50 k-points, 342 bands, 100 eV screening cutoff): 42 s on 4 vCPUs (Intel Xeon).", "G₀W₀@r²SCAN quasiparticle energies with the basis correction, with their ground state (10 atoms, 50 k-points, 271 bands, 100 eV screening cutoff): 53 s on 4 vCPUs (Intel Xeon).", "G₀W₀@r²SCAN quasiparticle energies with the basis correction and off-diagonal terms, with their ground state (10 atoms, 50 k-points, 322 bands, 100 eV screening cutoff): 3.7 min on 4 vCPUs (Intel Xeon).", "r²SCAN+SOC single point with band energies (10 atoms, 4×4×4 k-mesh, with a search for the band edges over many further k-points): 4 s on 16 vCPUs (AMD EPYC).", "Together these used 27 vCPU-minutes."]}}